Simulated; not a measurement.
{"formula": "La3Au2Zn3", "space_group": "Cmcm", "property": "orbital make-up of the electronic states", "method": {"name": "r²SCAN, with Löwdin's projections of the states", "program": "our DFT code", "known_error": "In our tests on 61 crystals, our DFT code and VASP agreed within 0.05 eV on a centre and 1 point on a share nine times in ten, but another choice of orbitals often changes a share by 10 to 60% of itself, and typically moves a centre by 0.1 eV, or by 0.3 for an early metal's d and 0.7 for a metal's p."}, "notes": ["Our DFT code projects the states on free atoms' orbitals, made orthogonal by Löwdin's method, and our own script averages over energy, so counts and shares are approximate.", "A shell's centre is the mean energy of the middle 80% of its filled states, over all its element's atoms, and its marks are the means around their 10% and 90% points. Its count includes its share of the bonds, so a formally empty shell has one too.", "In our tests against measurement (in arXiv:1505.05245 and arXiv:2007.11150), r²SCAN put the d states of Zn and Cd 1.6 to 3.2 eV too high.", "Energies are from the Fermi level, and states are counted down to −12 eV, or −17 for La 5d and Zn 3d. A shell may have gaps between its marks, so its centre is a mean and needn't be a level. Weight in a distant band can pull a mark far out, and the centre too.", "Densities of states are of both spins, and are converged to about 5%, except beside narrow peaks and in dips. Those at the Fermi level are averaged over about 0.1 eV, so beside a steep edge they take in its tail.", "The rest of the states lies in shells that aren't named, such as most elements' outer s, or in no orbital, as between the atoms. Most metals' empty p shells aren't projected on, so their neighbours' counts and shares take in part of that weight.", "The d shell of La is wide enough to take in part of the neighbours' states, so its weight in the filled states and at the Fermi level can be too high.", "The f shell of La is empty in the free atom, so its count is mixed in from other states, and its weight in the filled states and at the Fermi level depends much on the projection.", "These states are calculated without spin–orbit coupling, which would split Au 5d."], "structure": {"cell": {"a": 4.61, "b": 10.76, "c": 15.772}, "sites": [["La", "4c", 0, 0.119, 0.25], ["La", "8f", 0, 0.3887, 0.0975], ["Au", "8f", 0, 0.3161, 0.6083], ["Zn", "4c", 0, 0.8283, 0.25], ["Zn", "8f", 0, 0.0988, 0.0453]], "relaxed_in": "r²SCAN", "starting_structure": "a calculated one from the Alexandria database"}, "values": {"filled_shells": {"La 5d": {"electrons_per_atom": 2.5, "centre_eV": -2.03, "lower_mark_eV": -5.7, "upper_mark_eV": -0.2}, "La 4f": {"electrons_per_atom": 0.2, "centre_eV": -1.62, "lower_mark_eV": -5.4, "upper_mark_eV": -0.1}, "Au 5d": {"electrons_per_atom": 9.6, "centre_eV": -5.03, "lower_mark_eV": -6.0, "upper_mark_eV": -4.4}, "Zn 3d": {"electrons_per_atom": 9.9, "centre_eV": -7.4, "lower_mark_eV": -7.7, "upper_mark_eV": -7.1}}, "states_at_the_fermi_level_per_eV_per_atom": 0.79, "mean_states_per_eV_per_atom_in_ranges_from_the_fermi_level": {"−1.5 to 0 eV": 0.59, "−0.3 to 0 eV": 0.68, "0 to 0.3 eV": 0.97, "0 to 1.5 eV": 0.85}, "shares_at_the_fermi_level_percent": {"La 5d": 58, "La 4f": 7, "Au 5d": 2, "the rest": 32}, "states_at_the_fermi_level_per_eV_per_atom_of_its_element": {"La 5d": 1.22, "La 4f": 0.15, "Au 5d": 0.068, "Zn 3d": 0.009}}, "ground_state": {"method": "r²SCAN", "program": "our DFT code", "energy_above_hull_meV_per_atom": 38, "magnetic_order": "none"}, "notes_on_the_results": {"notes": ["Within 1.5 eV of the Fermi level the density of states, per eV and atom and averaged over about 0.1 eV, is highest (1.06) at +0.45 eV. Within 1.5 eV of the Fermi level it is lowest (0.30) at the lower end of that range."]}, "run_times": {"this_property": ["Our DFT code, r²SCAN single point with density of states (16 atoms, 243 k-points, 1,280-point k-mesh for the density of states): 71 s on 16 vCPUs (AMD EPYC)."]}}